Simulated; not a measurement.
{"formula": "FeZr4S8", "space_group": "C2/m", "property": "altermagnetism and spin splitting", "method": {"name": "r²SCAN", "program": "dft", "known_error": "Its classing of a given order agreed with a second analysis for all 137 antiferromagnets in our tests, so it is as sure as the calculated order and structure."}, "notes": ["In the calculated order, spins are opposed in half of the Fe–Fe pairs at 6.92 Å and in 2/3 at 7.28 Å. The real crystal's pattern can be another.", "The remaining notes are on the crystal's structure and ground state.", "Without a U, r²SCAN can turn an insulating sulfide or selenide with moments into a metal, as r²SCAN did GaV₄S₈ in our tests, though most such metals had no gap in HSE06 either.", "r²SCAN can give a metal moments that are too large, or that the real one lacks, and can choose the wrong order.", "r²SCAN puts the magnetic metals Cr, Fe and Co too low in energy beside many of their compounds, so this crystal's energy above the hull may be too high."], "structure": {"cell": {"a": 11.753, "b": 7.29, "c": 8.593, "beta": 132.88}, "sites": [["Fe", "2a", 0, 0, 0], ["Zr", "4h", 0, 0.2556, 0.5], ["Zr", "4i", 0.258, 0, 0.0036], ["S", "4i", 0.0374, 0, 0.3275], ["S", "4i", 0.4537, 0, 0.6634], ["S", "8j", 0.2041, 0.2437, 0.1663]], "relaxed_in": "r²SCAN", "starting_structure": "a guess, made by putting other elements into another crystal's structure, and relaxing or resizing it with learned potentials"}, "values": {"is_altermagnet": false, "largest_spin_moment_within_a_sphere_μB": 3.07}, "ground_state": {"method": "r²SCAN", "program": "dft", "energy_above_hull_meV_per_atom": 27, "magnetic_order": "antiferromagnetic"}, "notes_on_the_results": {"notes": ["It isn't an altermagnet, since a translation takes one spin's atoms to the other's, which makes the two spins' bands the same at every k-point. None of the orders that were searched is one."]}}